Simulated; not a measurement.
{"step": "CHCHCHCHC* → CCHCHCHC* + H*", "face": "NiSi(010)", "about": "Part of a network of reactions for the thermal atomic layer deposition of NiSi on itself. The slab was cut from the crystal at rev-vdW-DF2's lattice (a = 5.156, b = 3.364, c = 5.600 Å), and is 6.7 Å thick, with its lowest 40% of atoms held and Ni and Si outermost. In rev-vdW-DF2 its surface energy is 16% above that of the lowest face that was tried, (111), at chemical potentials midway between those of the film's equilibria with its two neighbouring solids. In rev-vdW-DF2's tests of this slab with Cl, CO and an adatom, a finer k-mesh than the energies' moved an energy of adsorption by up to 0.01 eV (0.9%), a wider cell (where the site was the same) by 0.05 eV (3.9%), and more held layers by 0.03 eV (2.3%), where the percentages are of those energies' mean size. Large adsorbates in the wide cell also shift the top atoms sideways, by up to 0.5 Å, which those tests don't cover. ", "method": "Plane-wave PAW DFT in our DFT code. rev-vdW-DF2 made the structures and vibrations, from starts that learned potentials proposed, and r²SCAN+rVV10, optB88-vdW and RPBE are single points on those structures. optB88-vdW is close kin to rev-vdW-DF2, so their agreement shows little, and RPBE has no dispersion, so it binds large fragments too weakly. A star marks what is adsorbed. Each fragment is alone in its cell on a clean face, where a film that grows is crowded and rough. Energies are electronic, with no zero-point energy unless they say so. The slab is Ni40Si40, with its lowest 32 atoms held, in a cell of 1.16 nm² by 25 Å, with a dipole correction. Its k-mesh is 2×2 shifted for structures and 3×3 shifted for energies, which are extrapolated from a Gaussian smearing of 0.2 eV. Each energy had a search for lower electronic states. rev-vdW-DF2's also tested for a magnet, and the other methods have spin only where it found one. Wavenumbers are with the slab held still, so by the reduced mass the stretch of a bond to one of its atoms is too low, by up to about half where that atom is much the lighter. Reactants and products are each at their lowest found, and apart, from runs that aren't among those timed here. Atoms count as bonded within 1.22 times the sum of their covalent radii plus 0.1 Å, and hollows of different stacking aren't told apart.", "search": "The learned potential PET-MAD began 18 scans and 40 guesses with the bonds half made, and refined the lowest, which it also tried at 24 other places. Another learned potential climbed from 32 copies of the lowest tops. DFT tried 3 of the lowest paths, and a lower one may exist. Moves between sites and conformers are taken to be faster than the step. One calculator jumped between all these structures, which is the likely cause of any warning on its trajectory's energy.", "known_errors": ["Against 15 barriers of small molecules on Ru, Rh, Ir and NiAl, derived from measurements (three are those of functionals that match molecular beams, one of them RPBE), the mean absolute error was 0.41 eV (46% of the mean size) in rev-vdW-DF2, 0.50 (55%) in r²SCAN+rVV10, 0.35 (39%) in optB88-vdW and 0.16 (18%) in RPBE. On average rev-vdW-DF2 put the 7 from the gas 0.56 eV (77%) too low, the 5 splittings on the surface 0.29 eV (31%) too low and the 3 recombinations 0.28 eV (22%) too high. In rev-vdW-DF2, 29 differences between them of over 0.2 eV (0.87 on average) were 58% off, and 86% had the right sign. So rev-vdW-DF2 missed our pass mark (0.2 eV and 25%, with differences under 50% off and 85% right in sign). RPBE met it. Trends between faces are barely tested. No measured case had a halogen, a precursor or a large ligand, or was on Mo or a silicide.", "A random 162 steps were searched again on PET-MAD alone, about three times as hard and from another seed. In rev-vdW-DF2 its top was over 0.1 eV lower (about 14% of a typical barrier) in 24, and that much higher in 11. Only 10 of the lower ones were converged saddles that lead to the products, and those were at most 0.5 eV lower.", "As a test of the program alone, VASP made r²SCAN+rVV10 single points on the same structures for 1099 steps of smaller fragments without spin. Its barriers differed from our DFT code's by a mean 0.004 eV (0.6% of their mean size), and by at most 0.03."], "outcome": "The top is a saddle that was converged on DFT's forces, with a negative curvature along its mode. DFT relaxations from its two sides gave the structures before and after it. Those could stop at 0.05 eV/Å, so either may be a shelf and no true minimum.", "top_above_the_reactants_eV": {"rev-vdW-DF2": 1.36, "r²SCAN+rVV10": 1.44, "optB88-vdW": 1.38, "RPBE": 1.23, "range": "0.21 eV, 16% of their mean size (0.08 eV without RPBE)"}, "reaction_energy_eV": {"rev-vdW-DF2": 0.81, "r²SCAN+rVV10": 0.78, "optB88-vdW": 0.83, "RPBE": 0.84, "range": "0.06 eV, 7% of their mean size (0.05 eV without RPBE)", "signs": "agree"}, "rates": {"about": "By transition-state theory, at kT/h over the highest in free energy of the top and the two sides, with no tunnelling, diffusion or count of equivalent paths. Where two fragments meet, a constant is per site, and is to be multiplied by both coverages. The adsorbate's atoms vibrate harmonically on a rigid slab, with imaginary modes and those under 50 cm⁻¹ raised to that, which understates the entropy of what is loosely bound.", "°C": [200, 300, 400], "forward": {"rev-vdW-DF2_zero_point_change_to_the_top_eV": -0.18, "rev-vdW-DF2_prefactor_over_the_top_at_300_°C_per_s": "3.1e+13", "log10_rate_constant_per_s": {"rev-vdW-DF2": [0.9, 3.2, 4.8], "r²SCAN+rVV10": [0.1, 2.5, 4.2], "optB88-vdW": [0.6, 3.0, 4.6], "RPBE": [2.2, 4.3, 5.7], "range": [2.1, 1.8, 1.5], "range_without_RPBE": [0.8, 0.7, 0.6]}}, "backward": {"rev-vdW-DF2_zero_point_change_to_the_top_eV": -0.07, "rev-vdW-DF2_prefactor_over_the_top_at_300_°C_per_s": "2.4e+13", "log10_rate_constant_per_s": {"rev-vdW-DF2": [8.2, 9.2, 9.9], "r²SCAN+rVV10": [7.1, 8.2, 9.1], "optB88-vdW": [8.2, 9.2, 9.8], "RPBE": [9.9, 10.6, 11.0], "range": [2.8, 2.4, 1.9], "range_without_RPBE": [1.1, 1.0, 0.8]}}}, "in_rev-vdW-DF2": {"apart": {"CHCHCHCHC*": "C to 2 Si; C to 1 Ni (×3); C to 1 Ni and 1 Si", "CCHCHCHC*": "C to 2 Ni and 1 Si; C to 1 Ni (×3); C to 2 Si", "H*": "H to 1 Si"}, "along_the_path": {"before": {"eV_against_the_top_on_the_structures_mesh": -0.93, "parting_C8–H9_Å": 1.12, "bonded": "C to 1 Ni and 2 Si; C to 1 Ni; C to 2 Si"}, "top": {"eV_against_the_top_on_the_structures_mesh": 0.0, "parting_C8–H9_Å": 1.8, "bonded": "C to 1 Ni and 2 Si (×2); H to 1 Ni"}, "after": {"eV_against_the_top_on_the_structures_mesh": -0.17, "parting_C8–H9_Å": 2.43, "bonded": "C to 1 Ni and 2 Si (×2); H to 2 Ni"}}, "at_the_top": {"bonds_to_the_slab_Å": {"C1–Si(s)": [1.87, 1.91], "C1–Ni(s)": [2.24], "C8–Si(s)": [1.91, 1.94], "C8–Ni(s)": [2.11], "H9–Ni(s)": [1.57]}, "own_bonds_Å": {"C1–C2": 1.4, "C2–H3": 1.1, "C2–C4": 1.44, "C4–H5": 1.09, "C4–C6": 1.37, "C6–H7": 1.1, "C6–C8": 1.47}, "bader_charge_e": -2.79, "bader_charges_e": {"C1": -1.38, "C2": -0.04, "H3": 0.04, "C4": -0.02, "H5": 0.03, "C6": -0.01, "H7": 0.04, "C8": -1.37, "H9": -0.07}, "work_function_eV": {"clean": 5.01, "with_it": 4.56}, "d_band_centre_of_the_bonded_atoms_when_clean_eV": -1.77, "largest_move_of_a_slab_atom_Å": 0.25, "wavenumbers_cm-1": "895i 93 177 209 303 369 401 442 506 546 660 682 735 833 874 929 954 1057 1189 1236 1352 1399 1507 1540 3006 3019 3069", "structure_Å": "C1 0.00 0.00 1.07; C2 0.62 0.49 2.22; H3 1.36 -0.13 2.72; C4 0.18 1.67 2.92; H5 0.51 1.76 3.96; C6 -0.62 2.66 2.42; H7 -0.94 3.46 3.09; C8 -0.92 2.80 0.99; H9 -2.18 4.08 0.85; Si(s) 0.54 -1.46 0.04; Si(s) -1.27 1.08 0.15; Ni(s) 1.95 0.37 0.03; Si(s) 0.43 3.68 -0.02; Ni(s) -2.82 2.88 0.06"}}, "notes_on_the_results": {"doubts": ["CHCHCHCHC* moves an atom of the slab by 1.04 Å, so it doesn't simply lie on the face as that was cut.", "CCHCHCHC* moves an atom of the slab by 1.0 Å, so it doesn't simply lie on the face as that was cut."]}, "run_times": ["a search for a fragment's poses with the learned potential PET-MAD (89 atoms): 1,019 s on 16 vCPUs (Intel Xeon).", "a search for a step's saddles with the learned potential PET-MAD (89 atoms): 1,130 s on 16 vCPUs (AMD EPYC).", "rev-vdW-DF2 search for a saddle and its ends in our DFT code, with the learned potential PET-MAD choosing the steps, 2 runs (89 atoms): 340 to 427 s each on 16 vCPUs (AMD EPYC).", "rev-vdW-DF2 relaxation of a slab in our DFT code (80 atoms): 40 s on 16 vCPUs (Intel Xeon).", "rev-vdW-DF2 single point on a slab in our DFT code, with a search for lower electronic states, 3 runs (80 to 89 atoms): 38 to 545 s each on 16 vCPUs (AMD EPYC, Intel Xeon).", "r²SCAN+rVV10 single point on a slab in our DFT code, with a search for lower electronic states, 2 runs (80 to 89 atoms): 238 to 477 s each on 16 vCPUs (Intel Xeon).", "optB88-vdW single point on a slab in our DFT code, with a search for lower electronic states, 2 runs (80 to 89 atoms): 35 to 54 s each on 16 vCPUs (AMD EPYC).", "RPBE single point on a slab in our DFT code, with a search for lower electronic states, 2 runs (80 to 89 atoms): 28 to 110 s each on 16 vCPUs (AMD EPYC, Intel Xeon).", "searches for saddles and their ends with a learned potential, and not DFT (89 atoms): 24 s on one shared H100.", "rev-vdW-DF2 force constants of an adsorbate by finite differences in our DFT code, 2 runs (89 atoms): 496 to 1,244 s each on 16 vCPUs (AMD EPYC, Intel Xeon)."]}